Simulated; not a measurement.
{"fragment": "H", "formula": "H", "covered_by": "SiCl*, 6 in the cell, or 5.4 a nm²", "face": "Mo(321)", "about": "Part of a network of reactions for the thermal atomic layer deposition of Mo on itself. The slab was cut from the crystal at rev-vdW-DF2's lattice (a = 3.149 Å), and is 8.2 Å thick, with its lowest 45% of atoms held. It has narrow (110) terraces, between close-packed steps. In rev-vdW-DF2's tests of this slab with Cl, CO and an adatom, a finer k-mesh than the energies' moved an energy of adsorption by up to 0.02 eV (0.9%), a wider cell (where the site was the same) by 0.010 eV (0.5%), and more held layers by 0.007 eV (0.4%), where the percentages are of those energies' mean size.", "method": "Plane-wave PAW DFT in our DFT code. rev-vdW-DF2 made the structures and vibrations, from starts that learned potentials proposed, and r²SCAN+rVV10, optB88-vdW and RPBE are single points on those structures. optB88-vdW is close kin to rev-vdW-DF2, so their agreement shows little. RPBE has no dispersion, so it binds large fragments too weakly, to the slab and to each other. A star marks what is adsorbed. Energies are electronic, with no zero-point energy unless they say so. PET-MAD ran with D3 dispersion. The slab is Mo66, with its lowest 30 atoms held, in a cell of 1.11 nm² by 25 Å, with a dipole correction. Its k-mesh is 2×2 shifted for structures and 3×3 for energies, which are extrapolated from a Gaussian smearing of 0.2 eV. Each energy had a search for lower electronic states. rev-vdW-DF2's also tested for a magnet, and the other methods have spin only where it found one. In a bond or a structure the slab's atoms are marked (s) and the layer's (l), and z is from the slab's highest atom under the layer alone. Atoms count as bonded within 1.22 times the sum of their covalent radii plus 0.1 Å, and hollows of different stacking aren't told apart. Wavenumbers are with the slab held still, so by the reduced mass the stretch of a bond to one of its atoms is too low, by up to about half where that atom is much the lighter. The layer is held still too, so the stretch of a heavy atom's bond to one of its light atoms can be several times too low. The layer's copies are spectators, and whatever the equation names is added to them. Every structure has that same count, which stay whole on the slab but are arranged anew, and its energy is taken against the layer alone, as its own search arranged it, which needn't be the lowest way. What is added can squeeze the spectators into the rest of a small cell, which can cost more than on a wide face at this coverage. Only a metal atom that is added, bare or in a complex, may bond to spectators, and not if one of its ligands is their like. Any other bond to one counts as another species, and so as another step. Whether such a layer would form, or last at a process's temperature, isn't tested here.", "the_layer_alone_in_rev-vdW-DF2": {"copies_by_their_bonds": {"Cl to 1 Mo; Si to 6 Mo": 4, "Si to 4 Mo": 2}, "contacts_of_bonding_length_between_copies": {"Si–Si": 2}}, "known_errors": ["Against 9 binding energies of H, O and small molecules on Ru, Rh and Ir, derived from measurements, the mean absolute error was 0.33 eV (29% of the mean size) in rev-vdW-DF2, 0.49 (43%) in r²SCAN+rVV10, 0.33 (29%) in optB88-vdW and 0.29 (25%) in RPBE. In rev-vdW-DF2, all of them were too strong. RPBE's error is mostly that of NH₃ and two alkanes, which it binds too weakly or not at all. In rev-vdW-DF2, 7 differences between them of over 0.2 eV (0.61 on average) were 25% off, and 100% had the right sign. So rev-vdW-DF2 missed our pass mark (0.2 eV and 25%, with differences under 50% off and 85% right in sign). Trends between faces are barely tested. No measured case had a halogen, a precursor or a large ligand, or was on Mo or a compound.", "That check is of clean faces. Among spectators only two values were checked, water's binding among O on Ru and CO's barrier to burning among O on Rh (with 0.44 of a layer, against the measured 0.5), and the mean absolute error was 0.18 eV (20% of the mean size) in rev-vdW-DF2, 0.33 (37%) in r²SCAN+rVV10, 0.18 (21%) in optB88-vdW and 0.27 (30%) in RPBE. These are too few for a pass.", "A lower arrangement may exist. A fragment that is no step's reactant has seldom had such a start.", "Of 161 random states and tops on covered faces, a search twice as long from another seed found one lower by over 0.1 eV for 29 (18%), by 1.12 eV at most, and only a higher one for 25. It found one for 1 of the 2 that had none.", "In 14 random cases with no spin in the narrower cells, VASP's r²SCAN+rVV10 gave the saddles' heights over their two ends within 0.008 eV of this program's on average (1.0% of their mean size), and 0.04 eV at worst."], "search": "The learned potential PET-MAD relaxed 68 starts, and then 32 changes to the lowest. Some were set aside, as a spectator broke up (38 starts). Another learned potential relaxed the lowest again. DFT relaxed 4 of the proposed structures.", "reaction": "0.5 H2(g) → H*", "its_energy_eV": {"covered": {"rev-vdW-DF2": -0.61, "r²SCAN+rVV10": -0.75, "optB88-vdW": -0.56, "RPBE": -0.46, "range": "0.29 eV, 49% of their mean size (0.19 eV without RPBE)", "signs": "agree"}, "clean": {"rev-vdW-DF2": -0.77, "r²SCAN+rVV10": -0.9, "optB88-vdW": -0.75, "RPBE": -0.69}}, "rise_from_the_clean_face_eV": {"rev-vdW-DF2": 0.16, "r²SCAN+rVV10": 0.15, "optB88-vdW": 0.19, "RPBE": 0.23, "range": "0.08 eV, 44% of their mean size (0.04 eV without RPBE)", "signs": "agree"}, "in_rev-vdW-DF2": {"bonded": "H to 3 Mo", "bonded_on_the_clean_face": "H to 2 Mo", "bonds_to_the_slab_Å": {"H1–Mo(s)": [1.92, 1.95, 2.07]}, "bader_charge_e": -0.43, "work_function_eV": {"the_layer_alone": 5.16, "with_it": 5.16}, "wavenumbers_cm-1": "743 1032 1176", "to_the_nearest_spectators_Å": ["H1–Cl(l) 3.12", "H1–Si(l) 3.43", "H1–Si(l) 3.54"], "structure_Å": "H1 0.00 0.00 0.61; Mo(s) -1.14 -0.72 -0.80; Mo(s) -0.07 1.76 -0.16; Mo(s) 1.96 -0.25 0.00; Cl(l) 2.46 1.02 2.23; Si(l) -1.19 -3.21 0.50; Si(l) -3.21 -1.50 0.56"}, "doubts": ["Some of these results are doubtful; see the notes after them."], "notes_on_the_results": {"doubts": ["In rev-vdW-DF2 2 of 4 starts of H* didn't stay as they were. The lowest of those bonded to a spectator, or changed or pushed off one, 1.95 eV below the given state, which may be short-lived.", "The layer itself may not last. In rev-vdW-DF2 a structure of it in which a copy broke up lay 0.75 eV lower, and was set aside."]}, "run_times": ["a search for a fragment's layers with the learned potential PET-MAD (94 atoms): 3,920 s on 16 vCPUs (AMD EPYC).", "anneals by molecular dynamics, and relaxations with a learned potential, and not DFT (78 atoms): 96 s on one shared H100.", "relaxations with a learned potential, and not DFT, 2 runs (78 to 79 atoms): 1 to 2 s each on one shared H100.", "rev-vdW-DF2 relaxation of a slab in our DFT code, 8 runs (78 to 79 atoms): 101 to 426 s each on 16 vCPUs (AMD EPYC, Intel Xeon).", "rev-vdW-DF2 single point on a slab in our DFT code, with a search for lower electronic states, 4 runs (78 to 79 atoms): 34 to 508 s each on 16 vCPUs (AMD EPYC, Intel Xeon).", "a search for a fragment's poses with the learned potential PET-MAD (67 atoms): 62 s on 16 vCPUs (AMD EPYC).", "a search for a fragment's poses among spectators with the learned potential PET-MAD (79 atoms): 209 s on 16 vCPUs (Intel Xeon).", "r²SCAN+rVV10 single point on a slab in our DFT code, with a search for lower electronic states, 2 runs (78 to 79 atoms): 179 to 198 s each on 16 vCPUs (AMD EPYC).", "optB88-vdW single point on a slab in our DFT code, with a search for lower electronic states, 2 runs (78 to 79 atoms): 47 to 68 s each on 16 vCPUs (AMD EPYC, Intel Xeon).", "RPBE single point on a slab in our DFT code, with a search for lower electronic states, 2 runs (78 to 79 atoms): 71 to 97 s each on 16 vCPUs (AMD EPYC, Intel Xeon).", "rev-vdW-DF2 force constants of an adsorbate by finite differences in our DFT code (79 atoms): 162 s on 16 vCPUs (AMD EPYC)."]}